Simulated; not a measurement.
{"title": "Nb dissolved in MoP", "series": ["Guests in MoP, between the sites", "Guests in MoP, on the Mo site", "Nb in conducting borides, oxides and phosphides, between the sites", "Nb in conducting borides, oxides and phosphides, on a metal's site"], "method": "Plane-wave PAW DFT in our DFT code, in a neutral periodic cell of the ideal crystal, of fixed size, at 0 K, with no zero-point energy or spin–orbit coupling. The learned potential PET-OMat-S 1.0 proposed starting structures, and gives none of the values. r²SCAN relaxed them with quicker settings: a 2×2×2 k-mesh, a smearing of 0.2 eV, coarser grids, larger cores for a host's late metals, and plane waves that fade out around 390 eV. r²SCAN's energies are single points at those structures, on a 5×5×5 mesh (interpolated from a coarser one) with that cutoff at 450 eV and a search for lower electronic and magnetic states, and are extrapolated from a smearing of 0.1 eV to none. PBEsol, RPBE and optB86b-vdW gave single points on the coarse mesh, with spin only where r²SCAN has moments and with those structures stretched to each one's own lattice, and take r²SCAN's correction for the mesh.", "definitions": "A solution energy is that of putting one guest atom in the crystal, and is positive where that costs energy. The guest comes from body-centred cubic Nb. A removed host atom goes to a reservoir at either of two limits. Each is where the host meets that pure element (body-centred cubic Mo; black P) or, if that comes first, where the other element's vacancies cost nothing. Each method has its own limits, which are named as in r²SCAN. These are outer bounds, which ignore antisites, the host's other compounds and any that the guest would form. A relaxation volume is by how much the defect would swell the crystal at a fixed shape (which the bulk modulus also assumes), from the cell's pressure. The strain energy is roughly what that swelling would take off the solution energy, and hasn't been taken off. A route's highest saddle includes the making of any vacancy, and so is its activation energy in equilibrium, along its easiest direction. Routes and sites that aren't listed aren't compared, and may be lower.", "known_errors": "These solution energies haven't been checked against measurements. Interstitials' barriers in compounds haven't been checked against measurements. In compounds, activation energies were on average 51% off the measured ones, and 9 of 10 were too high. That misses our mark for the values. In tests, a final mesh 1.6 times as dense moved 9 solution energies by 0.03 eV on average (0.9% of their size, and 0.06 eV at most). Cells of twice the size moved 15 solution energies by 0.05 eV on average (1.4% of their size, and 0.19 eV at most). VASP in our DFT code's place moved 9 solution energies by 0.01 eV on average (0.3% of their size, and 0.03 eV at most).", "doubts": ["Some of these results are doubtful; see the notes after them."], "host": {"name": "MoP", "structure": "WC type", "space_group": "P-6m2 (187)", "r²SCAN lattice constants, Å": [3.236, 3.236, 3.181], "r²SCAN bulk modulus, GPa": 233, "supercell": "128 sites, at least 12.73 Å from their images", "formation energy, eV per atom": {"r²SCAN": -0.71, "PBEsol": -0.76, "RPBE": -0.63, "optB86b-vdW": -0.69}, "r²SCAN mean Bader charges, e": {"Mo": 0.81, "P": -0.81}, "r²SCAN chemical potentials, in eV from the pure elements'": {"Mo-rich": {"Mo": 0.0, "P": -1.41}, "P-rich": {"Mo": -1.41, "P": 0.0}}}, "sites": {"on the Mo site": {"solution energy, eV": {"against pure Mo": {"r²SCAN": -0.62, "PBEsol": -0.56, "RPBE": -0.58, "optB86b-vdW": -0.59}, "Mo-rich": {"r²SCAN": -0.62, "PBEsol": -0.56, "RPBE": -0.58, "optB86b-vdW": -0.59}, "P-rich": {"r²SCAN": -2.04, "PBEsol": -2.08, "RPBE": -1.83, "optB86b-vdW": -1.97}}, "agreement": "r²SCAN, PBEsol, RPBE and optB86b-vdW put its value against pure Mo from -0.62 to -0.56 eV, a spread of 10% of r²SCAN's value.", "in r²SCAN": {"guest's nearest atoms' distances, Å": {"P": [2.48, 2.48, 2.48, 2.48, 2.48, 2.48], "Mo": [3.2, 3.2]}, "guest's Bader charge, e": 1.27, "guest's Bader volume, Å³": 12.7, "guest's moment, μB": 0.0, "relaxation volume, Å³": 3.0, "those distances in the perfect crystal, Å": {"P": [2.45, 2.45, 2.45, 2.45, 2.45, 2.45], "Mo": [3.18, 3.18]}, "guest's distance from the site, Å": 0.0, "largest move of a host atom, Å": 0.03, "strain energy of the fixed cell, eV": 0.0, "atoms around the guest (x y z from it, Å)": "P 1.63 -0.94 1.61; P 1.64 -0.94 -1.61; P 0.00 1.89 1.61; P -1.64 -0.94 1.61; P -1.64 -0.94 -1.61; P 0.00 1.89 -1.61; Mo 0.00 0.00 3.20; Mo 0.00 0.00 -3.20; Mo -1.62 -2.81 0.00; Mo 1.62 2.81 0.00; Mo -1.62 2.81 0.00; Mo -3.24 0.00 0.00; Mo 3.25 0.00 0.00; Mo 1.62 -2.81 0.00"}}, "added, as an interstitial": {"solution energy, eV": {"r²SCAN": 6.63, "PBEsol": 6.79, "RPBE": 6.3, "optB86b-vdW": 6.54}, "agreement": "r²SCAN, PBEsol, RPBE and optB86b-vdW put it from 6.30 to 6.79 eV, a spread of 7% of r²SCAN's value.", "in r²SCAN": {"form": "The guest is on a site of Mo, 0.11 Å from its centre. Empty or shared site: P (2.3 Å from the guest). An atom of P (2.6 Å from the guest) lies off the sites, 2.15 Å from an atom of Mo. An atom of Mo (3.2 Å from the guest) lies off the sites, 2.15 Å from an atom of P.", "guest's nearest atoms' distances, Å": {"P": [2.49, 2.49, 2.49, 2.51, 2.51, 2.64]}, "guest's Bader charge, e": 1.29, "guest's Bader volume, Å³": 13.2, "guest's moment, μB": 0.0, "relaxation volume, Å³": 28.3, "atoms around the guest (x y z from it, Å)": "P 0.00 1.95 1.54; P 1.67 -1.05 -1.52; P -1.67 -1.05 -1.52; P 1.61 -0.97 1.66; P -1.61 -0.97 1.66; P -0.01 1.45 -2.21; Mo 0.00 3.12 -0.86; Mo 0.00 -0.01 3.24; Mo -3.26 -0.05 0.09; Mo 3.26 -0.05 0.09; Mo 1.62 -2.86 0.09; Mo -1.62 -2.86 0.09; Mo 0.00 -0.44 -3.27; Mo 2.03 2.79 0.24; Mo -2.03 2.80 0.24", "strain energy of the fixed cell, eV": 0.32}}}, "compared": {"Mo-rich": {"lowest of these sites": {"r²SCAN": "Mo site", "PBEsol": "Mo site", "RPBE": "Mo site", "optB86b-vdW": "Mo site"}, "each route's highest saddle over the guest on its lowest site, eV": {"as an interstitial": {"r²SCAN": 8.7, "PBEsol": 8.67, "RPBE": 8.23, "optB86b-vdW": 8.48}, "by Mo vacancies": {"r²SCAN": 6.35, "PBEsol": 6.6, "RPBE": 5.96, "optB86b-vdW": 6.26}}, "lowest of these routes": {"r²SCAN": "by Mo vacancies", "PBEsol": "by Mo vacancies", "RPBE": "by Mo vacancies", "optB86b-vdW": "by Mo vacancies"}}, "P-rich": {"lowest of these sites": {"r²SCAN": "Mo site", "PBEsol": "Mo site", "RPBE": "Mo site", "optB86b-vdW": "Mo site"}, "each route's highest saddle over the guest on its lowest site, eV": {"as an interstitial": {"r²SCAN": 10.12, "PBEsol": 10.19, "RPBE": 9.49, "optB86b-vdW": 9.85}, "by Mo vacancies": {"r²SCAN": 4.94, "PBEsol": 5.08, "RPBE": 4.71, "optB86b-vdW": 4.89}}, "lowest of these routes": {"r²SCAN": "by Mo vacancies", "PBEsol": "by Mo vacancies", "RPBE": "by Mo vacancies", "optB86b-vdW": "by Mo vacancies"}}}, "notes_on_the_results": {"doubts": ["The route by Mo vacancies has doubts, which its own record lists."]}, "run_times": ["r²SCAN relaxation of the perfect supercell, in our DFT code (128 atoms): 72 s on 16 vCPUs (AMD EPYC).", "r²SCAN single points at the full cutoff, on the fine mesh with a search for lower electronic states, and on the coarse mesh, in our DFT code (128 atoms): 1,116 s on 16 vCPUs (Intel Xeon).", "single points in PBEsol, RPBE, optB86b-vdW, in our DFT code (128 atoms): 131 s on 8 vCPUs (AMD EPYC).", "relaxations of a reference crystal or molecule in each functional, in our DFT code, 8 runs (1 to 8 atoms): 4 to 62 s each on 8 vCPUs (AMD EPYC).", "a search for single sites' forms with the learned potential PET-OMat-S 1.0, which only proposes structures (128 atoms): 73 s on 4 vCPUs (AMD EPYC).", "r²SCAN relaxations of one site, in our DFT code (128 atoms): 462 s on 8 vCPUs (AMD EPYC 9755).", "r²SCAN single points at the full cutoff, on the fine mesh with a search for lower electronic states, and on the coarse mesh, in our DFT code, 6 runs (128 to 129 atoms): 35 to 41 s each on one H100.", "single points in PBEsol, RPBE, optB86b-vdW, in our DFT code, 2 runs (128 to 129 atoms): 17 to 29 s each on one H100.", "a search for forms and paths with the learned potential PET-OMat-S 1.0, which only proposes structures, 2 runs (129 atoms): 1,251 to 1,876 s each on 8 vCPUs (AMD EPYC, Intel Xeon).", "a stretch of the search for the lowest path, which is many r²SCAN relaxations and elastic bands, in our DFT code (129 atoms): 1,031 s on one H100."]}